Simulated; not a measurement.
{"formula": "Bi2WO6", "space_group": "Pca2_1", "property": "point defect", "of": {"defect": "interstitial O"}, "method": {"name": "HSE06 supercell at one k-point, with the atoms held where r²SCAN left them after a search in PBEsol, and corrected for its size", "program": "VASP 6.6.1, with our DFT code for the band gap and the permittivities, and pydefect 0.10.1 for the correction", "known_error": "This sort of defect wasn't checked systematically, but donors' levels deeper than 0.1 eV were 0.3 eV from measured ones on average, and anion vacancies' 0.5 eV."}, "notes": ["Charges from +2 to −2 were calculated, in a supercell of 144 atoms whose images lie 11.0 Å apart. There, at one mean-value k-point, away from Γ, VASP relaxed 16 defect structures with PBEsol, and then, with r²SCAN, the best at each charge that the defect held. A relaxation stops, often at its first step in the second functional, once it is predicted to gain under 4 meV more in the first or 8 meV in the second, and that gain is counted. One that runs out of steps may have up to 50 meV left. The size correction (after Kumagai and Oba) uses a static permittivity of 34 to 49 by axis.", "Each charge's spin was chosen at a k-point that splits degenerate levels, and in PBEsol unless another came close there, so a higher one may be the true one. Only its likeliest places were calculated, so a lower one may have been missed. Only the nearest neighbours are listed, so longer bonds may be left out.", "In such a compound of Bi and W, HSE06's gap may be too wide as well as too narrow, and the levels' depths err with it."], "caution": "Some of these results are doubtful; see the notes after them.", "structure": {"cell": {"a": 5.48, "b": 16.569, "c": 5.5}, "sites": [["Bi", "4a", 0.0228, 0.0768, 0], ["Bi", "4a", 0.0242, 0.5768, 0.4917], ["W", "4a", -0.0042, 0.7503, 0.0297], ["O", "4a", 0.0701, 0.1422, 0.6092], ["O", "4a", 0.0755, 0.643, 0.0977], ["O", "4a", 0.2149, 0.7694, 0.7952], ["O", "4a", 0.2283, 0.2688, 0.8498], ["O", "4a", 0.2356, 1.0003, 0.2863], ["O", "4a", 0.2352, 0.5005, 0.7766]], "relaxed_in": "r²SCAN", "starting_structure": "a measured one from the Crystallography Open Database"}, "values": {"host_band_gap_eV": 3.35, "stable_charges": [2, 1, 0, -2], "transition_levels": [{"charges": "+2/+1", "above_valence_band_eV": 0.69, "below_conduction_band_eV": 2.66}, {"charges": "+1/0", "above_valence_band_eV": 1.16, "below_conduction_band_eV": 2.19}, {"charges": "0/-2", "above_valence_band_eV": 1.8, "below_conduction_band_eV": 1.55}]}, "ground_state": {"method": "r²SCAN", "program": "our DFT code", "energy_above_hull_meV_per_atom": 0, "magnetic_order": "none"}, "notes_on_the_results": {"notes": ["VASP then ran HSE06 on six of the defect's structures and on the perfect cell, with the atoms held. Those are the states that were stable in r²SCAN or might become so, and the hybrid hasn't tested any other charge. The valence-band top is the perfect cell's highest level, moved by r²SCAN's step from its k-point to the true top, and the gap of 3.4 eV is HSE06's by our DFT code. These values leave out spin–orbit coupling, which narrows the ground state's gap by 0.03 eV.", "As the Fermi level rises through the gap, the defect's charge goes from +2 to +1, then 0, then −2. (+2/+1) lies 0.69 eV above the valence-band top and 2.66 eV below the conduction-band bottom. (+1/0) lies 1.16 eV above the valence-band top and 2.19 eV below the conduction-band bottom. (0/−2) lies 1.80 eV above the valence-band top and 1.55 eV below the conduction-band bottom. It takes more than one electron at once (negative U), and there the charge −1 lies 0.25 eV higher.", "Counting from the valence-band top, the study from r²SCAN's energies, in the same gap, has (+2/+1) at 0.78 eV; (+1/0) at 1.17 eV; (0/−2) at 1.68 eV.", "At a charge of −2, it has 2 W at 1.92 to 2.14 Å and 1 O at 2.24 Å, and one O atom has moved 1.2 Å away from it. At a charge of 0, it has 1 O at 1.47 Å. At a charge of +1, with one unpaired electron and 80% of the atoms' spin on two O, it has 1 O at 1.38 Å. At a charge of +2, it has 1 O at 1.45 Å.", "At a charge of +1, HSE06 leaves a force of 2.5 eV/Å, net of any in the perfect cell, on an atom, so that state might gain up to some tenths of an eV by relaxing.", "Not every starting structure settled in the search for a distortion that traps a hole at a charge of −2, so a lower state at a charge of −1 may have been missed.", "The remaining notes are on the crystal's structure and ground state.", "Without spin–orbit coupling, a wide gap in r²SCAN of an oxide of Bi is typically within about 10% of the measured edge of absorption."]}, "run_times": {"this_property": ["Our DFT code, r²SCAN single point (36 atoms, 18 k-points): 54 s on 4 vCPUs (Intel Xeon Platinum 8488C).", "Our DFT code, HSE06 single point with band energies (36 atoms, 18 k-points, bands at 1 k-point): 3.6 min on 16 vCPUs (AMD EPYC).", "Our DFT code, r²SCAN single point with band energies (36 atoms, 36 k-points, bands at 4 k-points): 41 s on 4 vCPUs (AMD EPYC).", "Our DFT code, r²SCAN DFPT Γ-point phonons, permittivity and Born charges with their ground state (36 atoms, 32 k-points, further k-points of its own for the field's response): 10 s on one H100 GPU.", "pydefect, finite-size charge corrections, 31 runs: 2 to 11 s each on 4 vCPUs, summing to 94 s.", "Its runs, timed or not, include those on the perfect crystal, and the semilocal search for the defect's structures."]}}